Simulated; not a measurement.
{"material": "amorphous Si₆₀Al₂₁Ca₁₉ oxide", "family": "silicate glasses and oxynitrides", "design": {"base": "Si", "second": "Al", "second_percent": 21, "third": "Ca", "third_percent": 19, "fourth": null, "fourth_percent": 0, "nitrogen": 0}, "nominal_atomic_percent": {"Al": 7.76, "Ca": 7.02, "O": 63.03, "Si": 22.18}, "method": "One cell of this glass, which learned potentials quenched from the melt and DFT then relaxed. One cell's values scatter about the glass's. Springs kept the hot anions from pairing. So fast a quench leaves more disorder than a real glass has, and the composition may really crystallise or unmix. VASP then calculated the cells in r²SCAN+rVV10 at one k-point, without spin. A cell counts as relaxed if no force is over 0.15 eV/Å. A learned potential proposes how the ions follow a strain or a field, and directions in which it slides are pinned. That can leave one cell's modulus a fifth too high. The moduli are Voigt's averages, an upper bound. Neighbours are counted within 1.32 times the cation's usual distance to its three nearest anions, and their means are over the cations. The mean bond length averages each kind of bond's median. The formation energy is from the elements' crystals and molecules, whose runs had their own cutoff and k-meshes, with no correction. The electrons' responses are plain r²SCAN's. The spectrum is of independent electrons on a finer mesh, with the empty bands raised by HSE06's shift. Tauc's line is fitted where α is 30,000 to 200,000 per cm, and no gap is given where it ends well below the cells' lowest transitions. The index is at 633 nm, from ε∞ in a finite field, with that spectrum's dispersion.", "check_against_measurements": {"summary": "Against measurements on dense films and bulk glasses of oxides and oxynitrides, this method's mean error, and its root-mean-square error in a change, were: density 1% low and 5% (45 cases); Young's modulus 18% low and 21% (29 cases); index 1% high and 3% (34 cases); dielectric constant κ 3% low and 37% (76 cases); Tauc gap 13% low and 23% (31 cases, and 1 with no value). Over amorphous materials of all sorts, they were 1% high and 2% for 50 bond lengths, and 1% high and 13% for 53 coordination numbers. No formation energy or thermal conductivity was compared.", "properties": {"density": {"bar": "met", "least_change_taken_as_resolved": "12%"}, "Young's modulus": {"bar": "missed, with an error in a change of 21% (23% among films), against a bar of 11% and 64% for predicting no change", "least_change_taken_as_resolved": "26%"}, "refractive index": {"bar": "missed, with an error in a change of 4.1% among films, against a bar of 3.5% and 19% for predicting no change", "least_change_taken_as_resolved": "7%"}, "dielectric constant κ": {"bar": "missed, with an error in a change of 37% (45% among films), against a bar of 15% and 90% for predicting no change", "least_change_taken_as_resolved": "57%"}, "Tauc gap": {"bar": "missed, with an error in a change of 23%, against a bar of 9% and 39% for predicting no change", "least_change_taken_as_resolved": "26%"}, "mean bond length": {"bar": "missed, with an error in a change of 2.7% among films, against a bar of 2% and 22% for predicting no change", "least_change_taken_as_resolved": "4%"}, "mean coordination number": {"bar": "missed, with an error in a change of 13% (15% among films), against a bar of 10% and 69% for predicting no change", "least_change_taken_as_resolved": "17%"}}}, "atoms_in_the_cell": {"Al": 8, "Ca": 7, "O": 63, "Si": 22}, "density_g_per_cm3": 2.573, "youngs_modulus_gpa": 72.424, "mean_coordination": 4.541, "mean_bond_length_angstrom": 1.873, "formation_energy_ev_per_atom": -3.093, "static_dielectric_constant": 6.676, "refractive_index": 1.558, "tauc_gap_ev": 6.717, "bulk_modulus_gpa": 41.713, "shear_modulus_gpa": 29.912, "electronic_dielectric_constant": 2.395, "hse06_gap_between_levels_at_gamma_ev": 5.599, "failures": [], "structure_from_the_learned_potential": {"cubic_cell_side_angstrom": 11.147, "positions_angstrom": {"Al": [[10.331, 7.491, 1.606], [7.825, 2.73, 9.075], [11.007, 4.889, 1.692], [3.768, 10.648, 7.825], [5.165, 1.745, 4.817], [10.943, 10.179, 3.36], [1.591, 6.861, 0.246], [8.714, 9.638, 1.215]], "Ca": [[3.295, 1.697, 10.517], [5.896, 2.414, 1.69], [5.712, 8.339, 8.349], [10.038, 1.954, 1.301], [2.913, 9.199, 4.856], [3.376, 5.81, 9.512], [5.088, 8.046, 2.031]], "O": [[6.12, 2.549, 9.452], [1.567, 2.716, 6.857], [6.12, 5.673, 5.61], [8.74, 1.78, 10.238], [2.743, 4.706, 3.144], [8.208, 4.349, 9.557], [0.948, 3.526, 1.586], [0.439, 9.376, 4.846], [7.053, 4.78, 0.825], [5.182, 4.008, 7.379], [10.265, 3.477, 7.074], [3.252, 9.314, 8.934], [7.086, 9.825, 2.029], [4.579, 6.57, 7.654], [6.001, 3.217, 4.413], [3.571, 5.158, 5.611], [8.702, 6.717, 1.832], [9.127, 10.85, 8.659], [8.166, 8.485, 8.693], [3.316, 7.628, 11.112], [11.063, 6.076, 3.01], [5.64, 5.082, 9.775], [9.596, 10.964, 0.376], [11.063, 6.197, 0.537], [3.315, 9.206, 2.587], [1.427, 6.948, 9.607], [1.075, 8.226, 1.333], [7.372, 10.54, 10.551], [2.487, 5.356, 0.609], [7.187, 9.73, 6.852], [8.219, 4.247, 5.636], [1.885, 6.811, 4.569], [2.486, 11.033, 6.418], [0.652, 7.945, 7.289], [10.201, 0.598, 3.247], [4.328, 6.841, 3.629], [8.03, 2.274, 7.449], [5.384, 10.756, 8.826], [5.198, 0.792, 0.178], [9.363, 8.389, 0.004], [9.241, 1.961, 5.138], [10.054, 6.804, 8.988], [1.162, 10.631, 2.41], [5.876, 9.58, 4.407], [3.368, 1.242, 8.16], [0.531, 4.639, 5.204], [7.911, 11.036, 4.238], [9.424, 4.179, 1.759], [8.109, 1.902, 2.55], [5.112, 9.304, 10.868], [9.88, 9.055, 2.456], [4.626, 9.51, 6.629], [2.566, 10.162, 0.203], [3.613, 2.972, 1.28], [7.342, 5.105, 3.332], [7.562, 6.745, 10.273], [3.571, 2.035, 5.395], [5.822, 0.643, 5.983], [3.598, 3.615, 9.471], [5.558, 0.758, 3.269], [0.869, 5.279, 7.731], [9.688, 9.321, 6.594], [10.465, 7.053, 5.322]], "Si": [[5.757, 10.793, 10.389], [8.58, 9.684, 7.671], [3.23, 5.858, 4.179], [0.592, 4.0, 6.713], [5.926, 10.218, 5.943], [8.18, 5.223, 1.977], [8.757, 0.184, 10.179], [10.91, 8.459, 6.011], [8.898, 7.554, 9.83], [8.915, 2.976, 6.341], [8.802, 1.184, 3.809], [7.146, 5.184, 10.378], [5.103, 3.675, 8.963], [2.05, 9.549, 1.672], [6.598, 10.645, 3.362], [3.488, 9.107, 10.497], [6.892, 4.52, 4.764], [4.847, 5.405, 6.583], [0.396, 6.113, 4.548], [0.429, 6.727, 8.385], [2.707, 1.526, 6.653], [2.536, 4.091, 1.643]]}}, "structure_relaxed_by_dft": {"cubic_cell_side_angstrom": 11.106, "positions_angstrom": {"Al": [[10.296, 7.473, 1.601], [7.811, 2.733, 9.041], [10.955, 4.864, 1.64], [3.78, 10.606, 7.793], [5.148, 1.761, 4.8], [10.912, 10.168, 3.351], [1.591, 6.84, 0.265], [8.705, 9.626, 1.195]], "Ca": [[3.211, 1.627, 10.522], [5.85, 2.406, 1.632], [5.697, 8.267, 8.319], [10.002, 1.966, 1.261], [2.852, 9.249, 4.862], [3.332, 5.745, 9.499], [5.136, 7.981, 2.041]], "O": [[6.119, 2.524, 9.448], [1.572, 2.719, 6.872], [6.075, 5.692, 5.633], [8.765, 1.804, 10.185], [2.626, 4.581, 3.164], [8.168, 4.357, 9.525], [0.903, 3.468, 1.505], [0.444, 9.362, 4.834], [6.993, 4.793, 0.841], [5.126, 3.971, 7.375], [10.234, 3.452, 7.086], [3.243, 9.297, 8.911], [7.094, 9.834, 2.001], [4.5, 6.529, 7.657], [6.01, 3.227, 4.46], [3.538, 5.116, 5.584], [8.659, 6.72, 1.818], [9.112, 10.831, 8.596], [8.121, 8.482, 8.671], [3.318, 7.58, 11.087], [11.019, 6.032, 2.974], [5.586, 5.042, 9.758], [9.621, 10.927, 0.344], [11.009, 6.188, 0.51], [3.344, 9.117, 2.614], [1.42, 6.958, 9.59], [1.084, 8.191, 1.357], [7.37, 10.549, 10.516], [2.458, 5.321, 0.634], [7.152, 9.679, 6.8], [8.194, 4.314, 5.692], [1.907, 6.772, 4.498], [2.488, 11.006, 6.405], [0.666, 7.922, 7.255], [10.169, 0.625, 3.214], [4.373, 6.6, 3.466], [7.988, 2.261, 7.414], [5.402, 10.691, 8.761], [5.15, 0.77, 0.16], [9.339, 8.366, 0.0], [9.197, 2.049, 5.069], [9.999, 6.784, 8.934], [1.219, 10.594, 2.46], [5.863, 9.545, 4.352], [3.394, 1.242, 8.142], [0.516, 4.619, 5.2], [7.888, 11.036, 4.233], [9.366, 4.171, 1.734], [8.061, 1.896, 2.491], [5.124, 9.253, 10.816], [9.864, 9.044, 2.441], [4.595, 9.433, 6.587], [2.584, 10.115, 0.234], [3.588, 2.924, 1.274], [7.338, 5.115, 3.357], [7.498, 6.745, 10.226], [3.55, 2.053, 5.366], [5.745, 0.619, 5.96], [3.56, 3.547, 9.487], [5.538, 0.789, 3.256], [0.879, 5.266, 7.733], [9.642, 9.27, 6.558], [10.442, 7.026, 5.278]], "Si": [[5.751, 10.748, 10.331], [8.537, 9.659, 7.625], [3.217, 5.758, 4.118], [0.593, 3.993, 6.711], [5.886, 10.154, 5.9], [8.138, 5.225, 1.982], [8.764, 0.205, 10.121], [10.872, 8.426, 5.981], [8.853, 7.538, 9.792], [8.879, 3.0, 6.328], [8.77, 1.221, 3.771], [7.092, 5.179, 10.349], [5.06, 3.614, 8.96], [2.082, 9.496, 1.706], [6.588, 10.64, 3.332], [3.493, 9.058, 10.468], [6.874, 4.551, 4.79], [4.792, 5.372, 6.58], [0.411, 6.078, 4.507], [0.43, 6.72, 8.366], [2.715, 1.542, 6.644], [2.492, 4.025, 1.634]]}}, "run_times": ["melt and quench on the learned potential PET-MAD-S 1.6 (with VASP's single points, to correct its pressure), 6 runs (100 to 103 atoms): 8,034 to 9,471 s each on 4 vCPUs (AMD EPYC).", "r²SCAN+rVV10 relaxation in VASP, 6 runs (100 to 103 atoms): 300 to 933 s each on 16 vCPUs (AMD EPYC, Intel Xeon).", "r²SCAN response to a field in VASP, 4 runs (100 to 103 atoms): 1,012 to 2,782 s each on 16 vCPUs (AMD EPYC, Intel Xeon).", "r²SCAN+rVV10 force constants in VASP, 4 runs (100 to 103 atoms): 417 to 957 s each on 16 vCPUs (AMD EPYC, Intel Xeon).", "r²SCAN+rVV10 elastic constants in VASP, 6 runs (100 to 103 atoms): 834 to 1,342 s each on 16 vCPUs (AMD EPYC).", "HSE06 levels in VASP, 4 runs (100 to 103 atoms): 124 to 189 s each on 16 vCPUs (AMD EPYC, Intel Xeon).", "r²SCAN optical spectrum in VASP, 4 runs (100 to 103 atoms): 359 to 600 s each on 16 vCPUs (AMD EPYC, Intel Xeon).", "r²SCAN response to a field in VASP (again, by damped steps, as the Born charges had missed their sum rule), 2 runs (100 atoms): 1,764 to 2,499 s each on 16 vCPUs (AMD EPYC)."]}